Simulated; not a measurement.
{"series": "A metal's adatom takes a ligand from the terrace and desorbs (the metal and its face: Au on Au(111); the atoms of that element that it already has: 2; its other ligands, which are O atoms: 0; the atoms of that element on the cell's terrace: 1)", "what_changes": "the element that it takes", "about": "These values are gathered from the members' own records, and the series may have further members that aren't given here. A pair of members is compared in the methods that have both. The methods disagree on it if two put it in opposite orders, each by more than any stated margin, and it's otherwise too close to tell if one is within that margin. Signs are counted likewise. A percentage is null where the mean size is within the margin. Agreement between methods doesn't show that they're right.", "quantities": [{"quantity": "the reaction energy of the ligand's uptake, to the lowest adsorbed product found, in eV", "methods_and_checks": ["Plane-wave PAW DFT on slabs in the DFT code, with no zero-point terms. A learned potential proposed the structures, r²SCAN+rVV10 converged them, and any other method is a single point on those. This sort of step hasn't been checked against measurements. In a related check of 14 measured bonds of H, O, Cl and I atoms to metals, r²SCAN+rVV10 overbound by a mean 12% (28% in the four with a halogen), where RPBE erred by 5%. RPBE has no dispersion term, so can put a state that dispersion binds, as it does a large adsorbed molecule, far too high. The methods' agreement is therefore also counted without it."], "members": [{"member": "F", "note": "Its own record lists a doubt.", "r²SCAN+rVV10": 0.76, "rev-vdW-DF2": 0.6, "RPBE": 0.36}, {"member": "Cl", "note": "Its own record lists a doubt.", "r²SCAN+rVV10": 0.47, "rev-vdW-DF2": 0.47, "RPBE": 0.57}], "agreement": {"margin": 0.03, "all methods but RPBE": {"on_each_member's_sign": {"agree": 2, "disagree": 0}, "on_each_pair's_order": {"agree": 1, "disagree": 0}}, "all methods": {"on_each_member's_sign": {"agree": 2, "disagree": 0}, "on_each_pair's_order": {"agree": 0, "disagree": 1}}, "rev-vdW-DF2 against r²SCAN+rVV10": {"on_each_member's_sign": {"agree": 2, "disagree": 0}, "on_each_pair's_order": {"agree": 1, "disagree": 0}, "mean_difference": -0.08, "mean_absolute_difference_as_percent_of_the_mean_size": 13.0, "mean_absolute_difference_in_changes_between_members_as_percent_of_their_mean_size": 55.2}, "RPBE against r²SCAN+rVV10": {"on_each_member's_sign": {"agree": 2, "disagree": 0}, "on_each_pair's_order": {"agree": 0, "disagree": 1}, "mean_difference": -0.15, "mean_absolute_difference_as_percent_of_the_mean_size": 40.7, "mean_absolute_difference_in_changes_between_members_as_percent_of_their_mean_size": 172.4}}}, {"quantity": "the desorption energy of the lowest adsorbed product found, in eV", "methods_and_checks": ["Plane-wave PAW DFT on slabs in the DFT code, with no zero-point terms. A learned potential proposed the structures, r²SCAN+rVV10 converged them, and any other method is a single point on those. This sort of step hasn't been checked against measurements. In a related check of 14 measured bonds of H, O, Cl and I atoms to metals, r²SCAN+rVV10 overbound by a mean 12% (28% in the four with a halogen), where RPBE erred by 5%. RPBE has no dispersion term, so can put a state that dispersion binds, as it does a large adsorbed molecule, far too high. The methods' agreement is therefore also counted without it."], "members": [{"member": "F", "note": "Its own record lists a doubt.", "r²SCAN+rVV10": 3.07, "rev-vdW-DF2": 2.58, "RPBE": 1.57}, {"member": "Cl", "note": "Its own record lists a doubt.", "r²SCAN+rVV10": 3.63, "rev-vdW-DF2": 2.94, "RPBE": 1.24}], "agreement": {"margin": 0.03, "all methods but RPBE": {"on_each_member's_sign": {"agree": 2, "disagree": 0}, "on_each_pair's_order": {"agree": 1, "disagree": 0}}, "all methods": {"on_each_member's_sign": {"agree": 2, "disagree": 0}, "on_each_pair's_order": {"agree": 0, "disagree": 1}}, "rev-vdW-DF2 against r²SCAN+rVV10": {"on_each_member's_sign": {"agree": 2, "disagree": 0}, "on_each_pair's_order": {"agree": 1, "disagree": 0}, "mean_difference": -0.59, "mean_absolute_difference_as_percent_of_the_mean_size": 17.6, "mean_absolute_difference_in_changes_between_members_as_percent_of_their_mean_size": 35.7}, "RPBE against r²SCAN+rVV10": {"on_each_member's_sign": {"agree": 2, "disagree": 0}, "on_each_pair's_order": {"agree": 0, "disagree": 1}, "mean_difference": -1.94, "mean_absolute_difference_as_percent_of_the_mean_size": 58.1, "mean_absolute_difference_in_changes_between_members_as_percent_of_their_mean_size": 158.9}}}, {"quantity": "the reaction energy, to the product in the gas, in eV", "methods_and_checks": ["Plane-wave PAW DFT on slabs in the DFT code, with no zero-point terms. A learned potential proposed the structures, r²SCAN+rVV10 converged them, and any other method is a single point on those. This sort of step hasn't been checked against measurements. In a related check of 14 measured bonds of H, O, Cl and I atoms to metals, r²SCAN+rVV10 overbound by a mean 12% (28% in the four with a halogen), where RPBE erred by 5%. RPBE has no dispersion term, so can put a state that dispersion binds, as it does a large adsorbed molecule, far too high. The methods' agreement is therefore also counted without it."], "members": [{"member": "F", "note": "Its own record lists a doubt.", "r²SCAN+rVV10": 3.83, "rev-vdW-DF2": 3.18, "RPBE": 1.93}, {"member": "Cl", "note": "Its own record lists a doubt.", "r²SCAN+rVV10": 4.1, "rev-vdW-DF2": 3.4, "RPBE": 1.81}], "agreement": {"margin": 0.03, "all methods but RPBE": {"on_each_member's_sign": {"agree": 2, "disagree": 0}, "on_each_pair's_order": {"agree": 1, "disagree": 0}}, "all methods": {"on_each_member's_sign": {"agree": 2, "disagree": 0}, "on_each_pair's_order": {"agree": 0, "disagree": 1}}, "rev-vdW-DF2 against r²SCAN+rVV10": {"on_each_member's_sign": {"agree": 2, "disagree": 0}, "on_each_pair's_order": {"agree": 1, "disagree": 0}, "mean_difference": -0.675, "mean_absolute_difference_as_percent_of_the_mean_size": 17.0, "mean_absolute_difference_in_changes_between_members_as_percent_of_their_mean_size": 18.5}, "RPBE against r²SCAN+rVV10": {"on_each_member's_sign": {"agree": 2, "disagree": 0}, "on_each_pair's_order": {"agree": 0, "disagree": 1}, "mean_difference": -2.09, "mean_absolute_difference_as_percent_of_the_mean_size": 52.8, "mean_absolute_difference_in_changes_between_members_as_percent_of_their_mean_size": 144.4}}}]}